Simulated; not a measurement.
{"formula": "KNaAl2Si2", "space_group": "P4mm", "property": "relaxed structure and formation energy", "method": {"name": "r²SCAN", "program": "dft", "known_error": "On alloys and other crystals with few anions or none in our tests, it missed measured formation enthalpies by 0.05 eV per atom and volumes by 1.5% on average. Its competing phases and elements may have used any of our builds. Put on one zero, their energies agreed within 0.13 meV per atom in nine of ten, but about one magnetic run in fifty ended in another state."}, "notes": ["A learned potential took the relaxation's first steps, and DFT finished it. No distortion of lower symmetry was looked for, except any that an order of spins or orbitals brings, so the crystal may be unstable against one.", "The hull is built from a list of measured and predicted phases of these elements, in the same method. Most of those were relaxed by a learned potential and then loosely by DFT, which in a few left the potential's cell as it was.", "The states at the Fermi level are averaged over about 0.1 eV.", "A label such as Si1 counts that element's sites, in the structure's order.", "Our list of phases has no other structure of this formula, so none was compared."], "values": {"formation_energy_eV_per_atom": -0.139, "energy_above_hull_meV_per_atom": 13, "cohesive_energy_eV_per_atom": 3.21, "band_gap_eV": 0.0, "states_at_fermi_level_per_eV_per_atom": 0.16, "unenhanced_sommerfeld_coefficient_mJ_per_K2_per_mol_of_atoms": 0.37, "density_g_per_cm3": 2.04, "volume_Å3_per_atom": 23.34, "magnetic_order": "none", "dimensions_of_bonding": 3, "is_polar": true, "nearest_neighbours_Å": {"Al–Si": 2.56, "Na–Si": 3.11, "K–Si": 3.31}, "neighbours": {"K": "5 Si (4 at 3.31 and 1 at 3.55 Å), 4 Al at 3.66 Å, 4 Na at 3.88 Å and 4 K at 4.16 Å", "Na": "4 Si at 3.11 Å, 4 Al at 3.29 Å and 4 K at 3.88 Å", "Al": "4 Si (2 at 2.56 and 2 at 2.58 Å), 4 Al at 2.94 Å, 2 Na at 3.29 Å and 2 K at 3.66 Å", "Si1": "4 Al at 2.58 Å, 4 Na at 3.11 Å and 1 K at 3.55 Å", "Si2": "4 Al at 2.56 Å and 4 K at 3.31 Å"}, "lowest_mixture_of_other_formulas": [{"formula": "KAlSi", "space_group": "P4/nmm", "share_of_atoms": 0.5, "formation_energy_eV_per_atom": -0.155, "structure_is_by_analogy": true}, {"formula": "NaAlSi", "space_group": "P4/nmm", "share_of_atoms": 0.5, "formation_energy_eV_per_atom": -0.148, "structure_is_from": "the Materials Project"}], "energy_above_that_mixture_meV_per_atom": 13}, "structure": {"cell": {"a": 4.161, "c": 8.089}, "sites": [["K", "1a", 0, 0, 0], ["Na", "1b", 0.5, 0.5, 0.3135], ["Al", "2c", 0.5, 0, 0.628], ["Si", "1a", 0, 0, 0.4388], ["Si", "1b", 0.5, 0.5, 0.812]], "relaxed_in": "r²SCAN", "before_relaxation": {"source": "a calculated one from the Open Quantum Materials Database", "space_group": "P4mm", "cell": {"a": 4.175, "c": 8.002}, "sites": [["K", "1a", 0, 0, 0], ["Na", "1b", 0.5, 0.5, 0.3043], ["Al", "2c", 0.5, 0, 0.6272], ["Si", "1a", 0, 0, 0.4351], ["Si", "1b", 0.5, 0.5, 0.815]]}}, "notes_on_the_results": {"notes": ["The formation energy is relative to bcc K, bcc Na, fcc Al and diamond Si.", "No moments survive from a start with parallel spins.", "It has no gap, as the valence and conduction bands overlap, by at least 0.23 eV."]}, "run_times": {"relaxation_and_ground_state": ["The learned potential PET-MAD, first guess at the structure, which DFT may not use (6 atoms): 15 s on 4 vCPUs (Intel Xeon).", "r²SCAN single point, 4 runs (6 atoms): from 6 s (216 k-points, light settings) to 11 s (600 k-points) on 4 vCPUs (Intel Xeon), summing to 37 s.", "r²SCAN relaxation (6 atoms, 294 k-points, 5 steps): 16 s on 4 vCPUs (Intel Xeon).", "r²SCAN single point with band energies, 3 runs (6 atoms, 300 k-points): from 10 s (bands at 27 k-points) to 14 s (bands at 160 k-points) on 4 vCPUs (Intel Xeon), summing to 34 s.", "r²SCAN single point with band energies (6 atoms, 300 k-points, bands at 469 k-points): 6 s on 16 vCPUs (Intel Xeon).", "Together these used 8.4 vCPU-minutes."]}}